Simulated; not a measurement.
{"formula": "Mg2Zn3Al2", "space_group": "C2/m", "property": "Bader charges", "method": {"name": "r²SCAN, with Bader's analysis of the density", "program": "our DFT code", "known_error": "In our tests on over 100 crystals, our DFT code's and VASP's mean charges of an element differed by 0.01 e in the median, and by about 0.3 e at most, in perchlorates, where our DFT code's match a calculation with all the electrons."}, "notes": ["A Bader charge is not an oxidation state: in a salt it's usually smaller, and in an alloy it also counts how the atoms share the space.", "Our own script averages the atoms' charges, and gives any maximum of the density on a bond between two like atoms of a non-metal or metalloid to those atoms.", "Electrons between the atoms, as in an electride, count as an atom's unless the density has a maximum there."], "structure": {"cell": {"a": 9.116, "b": 4.076, "c": 6.373, "beta": 98.25}, "sites": [["Mg", "4i", 0.4309, 0, 0.2658], ["Zn", "2a", 0, 0, 0], ["Zn", "4i", 0.2809, 0, 0.8497], ["Al", "4i", 0.1478, 0, 0.4288]], "relaxed_in": "r²SCAN", "starting_structure": "a calculated one from the Alexandria database"}, "values": {"mean_charges_e": {"Mg": 1.54, "Zn": -0.71, "Al": -0.47}, "mean_basin_volumes_Å3": {"Mg": 6.1, "Zn": 20.5, "Al": 21.8}}, "ground_state": {"method": "r²SCAN", "program": "our DFT code", "energy_above_hull_meV_per_atom": 117, "magnetic_order": "none"}, "run_times": {"this_property": ["Our DFT code, r²SCAN single point with Bader charges (7 atoms, 768 k-points): 7 s on 16 vCPUs (AMD EPYC)."]}}